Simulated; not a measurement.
{"series": "Al(iPr-amd)Cl* (iPr-amd is N,N'-diisopropylacetamidinate, C8H17N2), on the clean faces of conductors", "what_changes": "the face", "about": "These values are gathered from the members' own records, and the series may have further members that aren't given here. A pair of members is compared in the methods that have both. The methods disagree on it if two put it in opposite orders, each by more than any stated margin, and it's otherwise too close to tell if one is within that margin. Signs are counted likewise. A percentage is null where the mean size is within the margin. Agreement between methods doesn't show that they're right.", "quantities": [{"quantity": "the energy of Al(solid) + 8 CH4(g) + 2 NH3(g) + HCl(g) → Al(iPr-amd)Cl* + 11 H2(g), in eV", "methods_and_checks": ["Plane-wave PAW DFT. rev-vdW-DF2 made the structures and vibrations, from starts that learned potentials proposed, and r²SCAN+rVV10, optB88-vdW and RPBE are single points on those structures. optB88-vdW is close kin to rev-vdW-DF2, so their agreement shows little, and RPBE has no dispersion, so it binds large fragments too weakly. A star marks what is adsorbed. Each fragment is alone in its cell on a clean face, where a film that grows is crowded and rough. Energies are electronic, with no zero-point energy unless they say so. Against 9 binding energies of H, O and small molecules on Ru, Rh and Ir, derived from measurements, the mean absolute error was 0.33 eV (29% of the mean size) in rev-vdW-DF2, 0.49 (43%) in r²SCAN+rVV10, 0.33 (29%) in optB88-vdW and 0.29 (25%) in RPBE. In rev-vdW-DF2, all of them were too strong. RPBE's error is mostly that of NH₃ and two alkanes, which it binds too weakly or not at all. In rev-vdW-DF2, 7 differences between them of over 0.2 eV (0.61 on average) were 25% off, and 100% had the right sign. So rev-vdW-DF2 missed our pass mark (0.2 eV and 25%, with differences under 50% off and 85% right in sign). Trends between faces are barely tested. No measured case had a halogen, a precursor or a large ligand, or was on Mo or a compound. In all 26 whole reactions that were checked against tabulated enthalpies (of metal halides, carbonyls and RuO₄), all four methods put the way from the gaseous precursor to the film too far uphill, by a mean 1.6 to 1.9 eV a molecule (47% to 57% of the mean size). Their spread doesn't show this error, and how it's shared among the steps is unknown."], "members": [{"member": "CoAl(110)", "note": "It had the program's warning on its electronic state: unconfirmed nonmagnetic state.", "rev-vdW-DF2": 2.26, "r²SCAN+rVV10": 2.85, "optB88-vdW": 1.88, "RPBE": 5.52}, {"member": "NiAl(100)", "rev-vdW-DF2": 2.01, "r²SCAN+rVV10": 2.65, "optB88-vdW": 1.54, "RPBE": 5.98}, {"member": "NiAl(110)", "rev-vdW-DF2": 2.85, "r²SCAN+rVV10": 3.53, "optB88-vdW": 2.44, "RPBE": 6.0}, {"member": "Ni₂Al₃(10-11)", "rev-vdW-DF2": 2.47, "r²SCAN+rVV10": 3.23, "optB88-vdW": 2.03, "RPBE": 6.28}, {"member": "η₂-CuAl(001)", "rev-vdW-DF2": 2.6, "r²SCAN+rVV10": 3.33, "optB88-vdW": 2.09, "RPBE": 6.5}, {"member": "θ-CuAl₂(001)", "rev-vdW-DF2": 3.16, "r²SCAN+rVV10": 4.1, "optB88-vdW": 2.66, "RPBE": 6.85}, {"member": "θ-CuAl₂(101)", "rev-vdW-DF2": 3.18, "r²SCAN+rVV10": 3.73, "optB88-vdW": 2.78, "RPBE": 6.58}], "agreement": {"margin": 0.05, "all methods but RPBE": {"on_each_member's_sign": {"agree": 7, "disagree": 0}, "on_each_pair's_order": {"agree": 20, "disagree": 1}}, "all methods": {"on_each_member's_sign": {"agree": 7, "disagree": 0}, "on_each_pair's_order": {"agree": 16, "disagree": 4, "too_close_to_tell": 1}}, "r²SCAN+rVV10 against rev-vdW-DF2": {"on_each_member's_sign": {"agree": 7, "disagree": 0}, "on_each_pair's_order": {"agree": 20, "disagree": 0, "too_close_to_tell": 1}, "mean_difference": 0.699, "mean_absolute_difference_as_percent_of_the_mean_size": 26.4, "mean_absolute_difference_in_changes_between_members_as_percent_of_their_mean_size": 28.1}, "optB88-vdW against rev-vdW-DF2": {"on_each_member's_sign": {"agree": 7, "disagree": 0}, "on_each_pair's_order": {"agree": 20, "disagree": 0, "too_close_to_tell": 1}, "mean_difference": -0.444, "mean_absolute_difference_as_percent_of_the_mean_size": 16.8, "mean_absolute_difference_in_changes_between_members_as_percent_of_their_mean_size": 11.4}, "RPBE against rev-vdW-DF2": {"on_each_member's_sign": {"agree": 7, "disagree": 0}, "on_each_pair's_order": {"agree": 16, "disagree": 3, "too_close_to_tell": 2}, "mean_difference": 3.6, "mean_absolute_difference_as_percent_of_the_mean_size": 135.9, "mean_absolute_difference_in_changes_between_members_as_percent_of_their_mean_size": 72.9}}}]}